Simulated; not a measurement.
{"step": "MoO(NH3)(OH)* → MoO(H2O)(NH2)*", "face": "β-Mo₂N(001)", "about": "Part of a network of reactions for the thermal atomic layer deposition of Mo2N on itself. The slab was cut from the crystal at rev-vdW-DF2's lattice (a = 4.244, c = 7.987 Å), and is 10.3 Å thick, with its lowest 67% of atoms held and Mo and N outermost. In rev-vdW-DF2 it had the lowest surface energy of 12 endings with the film's own formula, of 8 low-index faces that aren't polar, each in its smallest cell. In rev-vdW-DF2's tests of this slab with Cl, CO and an adatom, a finer k-mesh than the energies' moved an energy of adsorption by up to 0.03 eV (1.3%), a wider cell (where the site was the same) by 0.01 eV (0.4%), and more held layers by 0.01 eV (0.6%), where the percentages are of those energies' mean size. In rev-vdW-DF2 3.5% of the bulk crystal's phonon modes are imaginary, down to 125i cm⁻¹, so it may distort, though this slab didn't. By that functional's static energies this ending would take up more N wherever the film is stable, so a lone fragment here binds to a face that would probably be partly covered. Vibrations are taken on a rigid slab, so by the reduced mass the stretch of a bond to one of its N, other than H's, can be a quarter or more too low. The film is taken to be this form of the crystal, though it may grow in another, or be amorphous.", "method": "Plane-wave PAW DFT in our DFT code. rev-vdW-DF2 made the structures and vibrations, from starts that learned potentials proposed, and r²SCAN+rVV10, optB88-vdW and RPBE are single points on those structures. optB88-vdW is close kin to rev-vdW-DF2, so their agreement shows little, and RPBE has no dispersion, so it binds large fragments too weakly. A star marks what is adsorbed. Each fragment is alone in its cell on a clean face, where a film that grows is crowded and rough. Energies are electronic, with no zero-point energy unless they say so. The slab is Mo72N36, with its lowest 72 atoms held, in a cell of 1.08 nm² by 27.5 Å, with a dipole correction. Its k-mesh is 2×2 shifted for structures and 3×3 shifted for energies, which are extrapolated from a Gaussian smearing of 0.2 eV. Each energy had a search for lower electronic states. rev-vdW-DF2's also tested for a magnet, and the other methods have spin only where it found one. Wavenumbers are with the slab held still, so by the reduced mass the stretch of a bond to one of its atoms is too low, by up to about half where that atom is much the lighter. Reactants and products are each at their lowest found, and apart, from runs that aren't among those timed here. Atoms count as bonded within 1.22 times the sum of their covalent radii plus 0.1 Å, and hollows of different stacking aren't told apart.", "search": "The learned potential PET-MAD began 18 scans and 40 guesses with the bonds half made, and refined the lowest, which it also tried at 24 other places. Another learned potential climbed from 32 copies of the lowest tops. DFT tried 1 of the lowest paths, and a lower one may exist. Moves between sites and conformers are taken to be faster than the step. One calculator jumped between all these structures, which is the likely cause of any warning on its trajectory's energy.", "known_errors": ["Against 15 barriers of small molecules on Ru, Rh, Ir and NiAl, derived from measurements (three are those of functionals that match molecular beams, one of them RPBE), the mean absolute error was 0.41 eV (46% of the mean size) in rev-vdW-DF2, 0.50 (55%) in r²SCAN+rVV10, 0.35 (39%) in optB88-vdW and 0.16 (18%) in RPBE. On average rev-vdW-DF2 put the 7 from the gas 0.56 eV (77%) too low, the 5 splittings on the surface 0.29 eV (31%) too low and the 3 recombinations 0.28 eV (22%) too high. In rev-vdW-DF2, 29 differences between them of over 0.2 eV (0.87 on average) were 58% off, and 86% had the right sign. So rev-vdW-DF2 missed our pass mark (0.2 eV and 25%, with differences under 50% off and 85% right in sign). RPBE met it. Trends between faces are barely tested. No measured case had a halogen, a precursor or a large ligand, or was on Mo or a silicide.", "In all 26 whole reactions that were checked against tabulated enthalpies (of metal halides, carbonyls and RuO₄), all four methods put the way from the gaseous precursor to the film too far uphill, by a mean 1.6 to 1.9 eV a molecule (47% to 57% of the mean size). Their spread doesn't show this error, and how it's shared among the steps is unknown.", "A random 162 steps were searched again on PET-MAD alone, about three times as hard and from another seed. In rev-vdW-DF2 its top was over 0.1 eV lower (about 14% of a typical barrier) in 24, and that much higher in 11. Only 10 of the lower ones were converged saddles that lead to the products, and those were at most 0.5 eV lower.", "As a test of the program alone, VASP made r²SCAN+rVV10 single points on the same structures for 1099 steps of smaller fragments without spin. Its barriers differed from our DFT code's by a mean 0.004 eV (0.6% of their mean size), and by at most 0.03."], "outcome": "On the lowest proposed path DFT couldn't converge this step's saddle, so the barrier is only an estimate, which may be too high or too low. The top is no stationary point: DFT relaxed it with its reacting coordinates held where PET-MAD's path was highest, and with springs on any other bond within the adsorbate that was about to part. Its distances from the slab were held too, as a first relaxation slid away from that point or was otherwise unsound. ", "reaction_energy_eV": {"rev-vdW-DF2": 0.44, "r²SCAN+rVV10": 0.47, "optB88-vdW": 0.47, "RPBE": 0.47, "range": "0.03 eV, 6% of their mean size (0.03 eV without RPBE)", "signs": "agree"}, "in_rev-vdW-DF2": {"apart": {"MoO(NH3)(OH)*": "Mo to 4 Mo; O to 1 Mo (×2)", "MoO(H2O)(NH2)*": "Mo to 4 Mo; N to 1 Mo; O to 1 Mo"}, "at_the_top": {"bonds_to_the_slab_Å": {"Mo1–Mo(s)": [2.64, 2.65, 2.66, 2.76], "N2–Mo(s)": [2.29], "O8–Mo(s)": [1.97]}, "own_bonds_Å": {"Mo1–N2": 2.37, "N2–H3": 1.03, "Mo1–H4": 2.17, "N2–H4": 1.28, "N2–H5": 1.03, "Mo1–O6": 2.11, "H4–O6": 1.25, "O6–H7": 0.97, "Mo1–O8": 1.85}, "bader_charge_e": -0.53, "bader_charges_e": {"Mo1": 0.98, "N2": -1.22, "H3": 0.36, "H4": 0.54, "H5": 0.36, "O6": -1.16, "H7": 0.56, "O8": -0.96}, "work_function_eV": {"clean": 4.15, "with_it": 3.96}, "d_band_centre_of_the_bonded_atoms_when_clean_eV": -0.3, "largest_move_of_a_slab_atom_Å": 0.18, "wavenumbers_cm-1": "1019i 15 110 120 142 157 204 226 381 406 458 476 500 606 643 685 738 793 1418 1485 1664 3305 3383 3700"}}, "run_times": ["a search for a fragment's poses with the learned potential PET-MAD (116 atoms): 1,092 s on 16 vCPUs (Intel Xeon).", "a search for a step's saddles with the learned potential PET-MAD (116 atoms): 2,872 s on 16 vCPUs (AMD EPYC).", "rev-vdW-DF2 search for a saddle and its ends in our DFT code, with the learned potential PET-MAD choosing the steps, 3 runs (116 atoms): 356 to 3,087 s each on 16 vCPUs (AMD EPYC).", "rev-vdW-DF2 relaxation of a slab in our DFT code (108 atoms): 56 s on 16 vCPUs (AMD EPYC).", "rev-vdW-DF2 single point on a slab in our DFT code, with a search for lower electronic states, 3 runs (108 to 116 atoms): 31 to 1,487 s each on 16 vCPUs (AMD EPYC, Intel Xeon).", "r²SCAN+rVV10 single point on a slab in our DFT code, with a search for lower electronic states, 2 runs (108 to 116 atoms): 227 to 487 s each on 16 vCPUs (AMD EPYC, Intel Xeon).", "optB88-vdW single point on a slab in our DFT code, with a search for lower electronic states, 2 runs (108 to 116 atoms): 95 to 99 s each on 16 vCPUs (AMD EPYC, Intel Xeon).", "RPBE single point on a slab in our DFT code, with a search for lower electronic states, 2 runs (108 to 116 atoms): 122 to 148 s each on 16 vCPUs (Intel Xeon).", "searches for saddles and their ends with a learned potential, and not DFT (116 atoms): 44 s on one shared H100.", "rev-vdW-DF2 relaxation of a held top in our DFT code, with the learned potential PET-MAD choosing the steps (116 atoms): 137 s on 16 vCPUs (AMD EPYC).", "rev-vdW-DF2 force constants of an adsorbate by finite differences in our DFT code, 2 runs (116 atoms): 676 to 1,047 s each on 16 vCPUs (Intel Xeon)."]}